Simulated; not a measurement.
{"series": "A molecule breaks one of a surface atom's bonds (the etchant: HF; the proton's relay: H₂O; the surface: α-cristobalite SiO₂(101) with 4.9 single silanols per nm²; the site: 1; the bond: to *O (a back bond); the atom's end groups: F; the atom's bonds to the solid: 3)", "what_changes": "the reacting element", "about": "These values are gathered from the members' own records, and the series may have further members that aren't given here. A pair of members is compared in the methods that have both. The methods disagree on it if two put it in opposite orders, each by more than any stated margin, and it's otherwise too close to tell if one is within that margin. Signs are counted likewise. A percentage is null where the mean size is within the margin. Agreement between methods doesn't show that they're right.", "quantities": [{"quantity": "the largest rise on the whole way from the reactants to the products, any desorption included, in eV", "methods_and_checks": ["Plane-wave PAW DFT on slabs in VASP 6.6.1, with no zero-point terms. A learned potential proposed the structures, r²SCAN+rVV10 converged them, and any other method is a single point on those. Where 17 saddles from the same search were set against experiments, mostly for small molecules on silicon and metals, r²SCAN+rVV10's energy from the gas was off by 0.38 eV on average (70% of their mean size), and too low in 16. Against seven measured activation energies of eliminations from silanes, halodisilanes and germanes in the gas, r²SCAN+rVV10 with zero-point terms was off by 0.18 eV on average (8%), and missed our mark on the changes between like reactions (0.28 eV off, or about 100% of their mean size). On those molecules ωB97M-V (7%) and CCSD(T) (5%) met our marks. The highest step of one atom's removal didn't predict the measured activation energies of eight whole etches of Si and SiO₂, and missed our mark. Three of those, all by halogens or their atoms, had a stage for which no path to a stable product was found, and the other five were off by 0.8 eV on average (about 80%). These checks, and any counts of repeated searches, are from calculations in our DFT code, another code. The quickest 26 of 28 steps that were searched afresh in both codes had the same sort of outcome, though in one a search found only a part of the path. Their r²SCAN+rVV10 barriers and other energies differed by a mean 0.018 eV (under 2%), and by at most 0.05 eV but for two reaction energies (0.13 and 0.28 eV), whose searches probably found different products. The other 2 weren't compared. RPBE has no dispersion term, so can put a state that dispersion binds, as it does a large adsorbed molecule, far too high. The methods' agreement is therefore also counted without it. A value “on a cluster” is a hybrid's on the slab, corrected to the named method on a cluster that is cut from it, and so isn't independent of that hybrid's."], "members": [{"member": "Ge", "note": "Only a later part of the step has a saddle."}, {"member": "Hf", "note": "No saddle was found. The bond may stay as a dative one, so this is an addition across it. It includes the relay's own desorption. In r²SCAN+rVV10 its surface after the step lies 0.34 eV above the lowest product found, so a better way to the gas may need up to that much less.", "r²SCAN+rVV10": 0.88, "HSE06-D3(BJ)": 0.82, "rev-vdW-DF2": 0.82, "RPBE": 0.5, "ωB97M-V on a cluster": 0.8}, {"member": "Sn", "note": "A path with no barrier was found. The rise from the adsorbed complex is unknown. The bond may stay as a dative one, so this is an addition across it."}, {"member": "Ti", "note": "The bond may stay as a dative one, so this is an addition across it. It includes the relay's own desorption. In r²SCAN+rVV10 its surface after the step lies 0.27 eV above the lowest product found, so a better way to the gas may need up to that much less.", "r²SCAN+rVV10": 0.89, "CCSD(T) on a cluster": 0.84, "HSE06-D3(BJ)": 0.87, "rev-vdW-DF2": 0.89, "RPBE": 0.55, "ωB97M-V on a cluster": 0.82}, {"member": "Zr", "note": "No saddle was found. Its own record lists a doubt. The bond may stay as a dative one, so this is an addition across it. It includes the relay's own desorption. In r²SCAN+rVV10 its surface after the step lies 0.35 eV above the lowest product found, so a better way to the gas may need up to that much less.", "r²SCAN+rVV10": 0.86, "CCSD(T) on a cluster": 0.77, "HSE06-D3(BJ)": 0.81, "rev-vdW-DF2": 0.8, "RPBE": 0.48, "ωB97M-V on a cluster": 0.79}], "agreement": {"margin": 0.03, "all methods but RPBE and ωB97M-V on a cluster and CCSD(T) on a cluster": {"on_each_member's_sign": {"agree": 3, "disagree": 0}, "on_each_pair's_order": {"agree": 0, "disagree": 0, "too_close_to_tell": 3}}, "all methods": {"on_each_member's_sign": {"agree": 3, "disagree": 0}, "on_each_pair's_order": {"agree": 0, "disagree": 0, "too_close_to_tell": 3}}, "HSE06-D3(BJ) against r²SCAN+rVV10": {"on_each_member's_sign": {"agree": 3, "disagree": 0}, "on_each_pair's_order": {"agree": 0, "disagree": 0, "too_close_to_tell": 3}, "mean_difference": -0.0433, "mean_absolute_difference_as_percent_of_the_mean_size": 4.9, "mean_absolute_difference_in_changes_between_members_as_percent_of_their_mean_size": null}, "rev-vdW-DF2 against r²SCAN+rVV10": {"on_each_member's_sign": {"agree": 3, "disagree": 0}, "on_each_pair's_order": {"agree": 0, "disagree": 0, "too_close_to_tell": 3}, "mean_difference": -0.04, "mean_absolute_difference_as_percent_of_the_mean_size": 4.6, "mean_absolute_difference_in_changes_between_members_as_percent_of_their_mean_size": null}, "RPBE against r²SCAN+rVV10": {"on_each_member's_sign": {"agree": 3, "disagree": 0}, "on_each_pair's_order": {"agree": 0, "disagree": 0, "too_close_to_tell": 3}, "mean_difference": -0.367, "mean_absolute_difference_as_percent_of_the_mean_size": 41.8, "mean_absolute_difference_in_changes_between_members_as_percent_of_their_mean_size": null}, "ωB97M-V on a cluster against r²SCAN+rVV10": {"on_each_member's_sign": {"agree": 3, "disagree": 0}, "on_each_pair's_order": {"agree": 0, "disagree": 0, "too_close_to_tell": 3}, "mean_difference": -0.0733, "mean_absolute_difference_as_percent_of_the_mean_size": 8.4, "mean_absolute_difference_in_changes_between_members_as_percent_of_their_mean_size": null}, "CCSD(T) on a cluster against r²SCAN+rVV10": {"on_each_member's_sign": {"agree": 2, "disagree": 0}, "on_each_pair's_order": {"agree": 0, "disagree": 0, "too_close_to_tell": 1}, "mean_difference": -0.07, "mean_absolute_difference_as_percent_of_the_mean_size": 8.0, "mean_absolute_difference_in_changes_between_members_as_percent_of_their_mean_size": 133.3}}}, {"quantity": "the adsorption energy, in eV", "methods_and_checks": ["Plane-wave PAW DFT on slabs in VASP 6.6.1, with no zero-point terms. A learned potential proposed the structures, r²SCAN+rVV10 converged them, and any other method is a single point on those. Where 17 saddles from the same search were set against experiments, mostly for small molecules on silicon and metals, r²SCAN+rVV10's energy from the gas was off by 0.38 eV on average (70% of their mean size), and too low in 16. Against seven measured activation energies of eliminations from silanes, halodisilanes and germanes in the gas, r²SCAN+rVV10 with zero-point terms was off by 0.18 eV on average (8%), and missed our mark on the changes between like reactions (0.28 eV off, or about 100% of their mean size). On those molecules ωB97M-V (7%) and CCSD(T) (5%) met our marks. The highest step of one atom's removal didn't predict the measured activation energies of eight whole etches of Si and SiO₂, and missed our mark. Three of those, all by halogens or their atoms, had a stage for which no path to a stable product was found, and the other five were off by 0.8 eV on average (about 80%). These checks, and any counts of repeated searches, are from calculations in our DFT code, another code. The quickest 26 of 28 steps that were searched afresh in both codes had the same sort of outcome, though in one a search found only a part of the path. Their r²SCAN+rVV10 barriers and other energies differed by a mean 0.018 eV (under 2%), and by at most 0.05 eV but for two reaction energies (0.13 and 0.28 eV), whose searches probably found different products. The other 2 weren't compared. RPBE has no dispersion term, so can put a state that dispersion binds, as it does a large adsorbed molecule, far too high. The methods' agreement is therefore also counted without it. A value “on a cluster” is a hybrid's on the slab, corrected to the named method on a cluster that is cut from it, and so isn't independent of that hybrid's."], "members": [{"member": "Ge", "note": "Its own record lists a doubt. Its path starts with one bond already parted, for which no saddle was located.", "r²SCAN+rVV10": -1.42, "CCSD(T) on a cluster": -1.2, "HSE06-D3(BJ)": -1.32, "rev-vdW-DF2": -1.33, "RPBE": -0.78, "ωB97M-V on a cluster": -1.26}, {"member": "Sn", "note": "The bond may stay as a dative one, so this is an addition across it.", "r²SCAN+rVV10": -1.84, "CCSD(T) on a cluster": -1.53, "HSE06-D3(BJ)": -1.49, "rev-vdW-DF2": -1.5, "RPBE": -0.55, "ωB97M-V on a cluster": -1.66}, {"member": "Ti", "note": "The bond may stay as a dative one, so this is an addition across it.", "r²SCAN+rVV10": -1.62, "CCSD(T) on a cluster": -1.38, "HSE06-D3(BJ)": -1.42, "rev-vdW-DF2": -1.43, "RPBE": -0.7, "ωB97M-V on a cluster": -1.43}], "agreement": {"margin": 0.03, "all methods but CCSD(T) on a cluster and RPBE and ωB97M-V on a cluster": {"on_each_member's_sign": {"agree": 3, "disagree": 0}, "on_each_pair's_order": {"agree": 3, "disagree": 0}}, "all methods": {"on_each_member's_sign": {"agree": 3, "disagree": 0}, "on_each_pair's_order": {"agree": 0, "disagree": 3}}, "HSE06-D3(BJ) against r²SCAN+rVV10": {"on_each_member's_sign": {"agree": 3, "disagree": 0}, "on_each_pair's_order": {"agree": 3, "disagree": 0}, "mean_difference": 0.217, "mean_absolute_difference_as_percent_of_the_mean_size": 13.3, "mean_absolute_difference_in_changes_between_members_as_percent_of_their_mean_size": 59.5}, "rev-vdW-DF2 against r²SCAN+rVV10": {"on_each_member's_sign": {"agree": 3, "disagree": 0}, "on_each_pair's_order": {"agree": 3, "disagree": 0}, "mean_difference": 0.207, "mean_absolute_difference_as_percent_of_the_mean_size": 12.7, "mean_absolute_difference_in_changes_between_members_as_percent_of_their_mean_size": 59.5}, "CCSD(T) on a cluster against r²SCAN+rVV10": {"on_each_member's_sign": {"agree": 3, "disagree": 0}, "on_each_pair's_order": {"agree": 3, "disagree": 0}, "mean_difference": 0.257, "mean_absolute_difference_as_percent_of_the_mean_size": 15.8, "mean_absolute_difference_in_changes_between_members_as_percent_of_their_mean_size": 21.4}, "RPBE against r²SCAN+rVV10": {"on_each_member's_sign": {"agree": 3, "disagree": 0}, "on_each_pair's_order": {"agree": 0, "disagree": 3}, "mean_difference": 0.95, "mean_absolute_difference_as_percent_of_the_mean_size": 58.4, "mean_absolute_difference_in_changes_between_members_as_percent_of_their_mean_size": 154.8}, "ωB97M-V on a cluster against r²SCAN+rVV10": {"on_each_member's_sign": {"agree": 3, "disagree": 0}, "on_each_pair's_order": {"agree": 3, "disagree": 0}, "mean_difference": 0.177, "mean_absolute_difference_as_percent_of_the_mean_size": 10.9, "mean_absolute_difference_in_changes_between_members_as_percent_of_their_mean_size": 7.1}}}, {"quantity": "the reaction energy, in eV", "methods_and_checks": ["Plane-wave PAW DFT on slabs in VASP 6.6.1, with no zero-point terms. A learned potential proposed the structures, r²SCAN+rVV10 converged them, and any other method is a single point on those. Where 17 saddles from the same search were set against experiments, mostly for small molecules on silicon and metals, r²SCAN+rVV10's energy from the gas was off by 0.38 eV on average (70% of their mean size), and too low in 16. Against seven measured activation energies of eliminations from silanes, halodisilanes and germanes in the gas, r²SCAN+rVV10 with zero-point terms was off by 0.18 eV on average (8%), and missed our mark on the changes between like reactions (0.28 eV off, or about 100% of their mean size). On those molecules ωB97M-V (7%) and CCSD(T) (5%) met our marks. The highest step of one atom's removal didn't predict the measured activation energies of eight whole etches of Si and SiO₂, and missed our mark. Three of those, all by halogens or their atoms, had a stage for which no path to a stable product was found, and the other five were off by 0.8 eV on average (about 80%). These checks, and any counts of repeated searches, are from calculations in our DFT code, another code. The quickest 26 of 28 steps that were searched afresh in both codes had the same sort of outcome, though in one a search found only a part of the path. Their r²SCAN+rVV10 barriers and other energies differed by a mean 0.018 eV (under 2%), and by at most 0.05 eV but for two reaction energies (0.13 and 0.28 eV), whose searches probably found different products. The other 2 weren't compared. RPBE has no dispersion term, so can put a state that dispersion binds, as it does a large adsorbed molecule, far too high. The methods' agreement is therefore also counted without it. A value “on a cluster” is a hybrid's on the slab, corrected to the named method on a cluster that is cut from it, and so isn't independent of that hybrid's."], "members": [{"member": "Ge", "note": "Its own record lists a doubt. It's to the lowest product found, which is at another bond or site than the path.", "r²SCAN+rVV10": -0.35, "HSE06-D3(BJ)": -0.19, "rev-vdW-DF2": -0.25, "RPBE": 0.05}, {"member": "Hf", "note": "The bond may stay as a dative one, so this is an addition across it. It's to the lowest product found, which is at another bond or site than the path. The path's own is -1.07 eV in r²SCAN+rVV10.", "r²SCAN+rVV10": -1.4, "HSE06-D3(BJ)": -1.23, "rev-vdW-DF2": -1.25, "RPBE": -0.91}, {"member": "Sn", "note": "The bond may stay as a dative one, so this is an addition across it. It's to the lowest product found, which is at another bond or site than the path. The path's own is -0.90 eV in r²SCAN+rVV10.", "r²SCAN+rVV10": -0.99, "HSE06-D3(BJ)": -0.8, "rev-vdW-DF2": -0.81, "RPBE": -0.46}, {"member": "Ti", "note": "The bond may stay as a dative one, so this is an addition across it. It's to the lowest product found, which is at another bond or site than the path. The path's own is -0.73 eV in r²SCAN+rVV10.", "r²SCAN+rVV10": -1.0, "HSE06-D3(BJ)": -0.81, "rev-vdW-DF2": -0.86, "RPBE": -0.5}, {"member": "Zr", "note": "Its own record lists a doubt. The bond may stay as a dative one, so this is an addition across it. It's to the lowest product found, which is at another bond or site than the path. The path's own is -1.05 eV in r²SCAN+rVV10.", "r²SCAN+rVV10": -1.39, "HSE06-D3(BJ)": -1.24, "rev-vdW-DF2": -1.26, "RPBE": -0.92}], "agreement": {"margin": 0.03, "all methods but RPBE": {"on_each_member's_sign": {"agree": 5, "disagree": 0}, "on_each_pair's_order": {"agree": 8, "disagree": 0, "too_close_to_tell": 2}}, "all methods": {"on_each_member's_sign": {"agree": 4, "disagree": 1}, "on_each_pair's_order": {"agree": 8, "disagree": 0, "too_close_to_tell": 2}}, "HSE06-D3(BJ) against r²SCAN+rVV10": {"on_each_member's_sign": {"agree": 5, "disagree": 0}, "on_each_pair's_order": {"agree": 8, "disagree": 0, "too_close_to_tell": 2}, "mean_difference": 0.172, "mean_absolute_difference_as_percent_of_the_mean_size": 16.8, "mean_absolute_difference_in_changes_between_members_as_percent_of_their_mean_size": 4.4}, "rev-vdW-DF2 against r²SCAN+rVV10": {"on_each_member's_sign": {"agree": 5, "disagree": 0}, "on_each_pair's_order": {"agree": 8, "disagree": 0, "too_close_to_tell": 2}, "mean_difference": 0.14, "mean_absolute_difference_as_percent_of_the_mean_size": 13.6, "mean_absolute_difference_in_changes_between_members_as_percent_of_their_mean_size": 7.2}, "RPBE against r²SCAN+rVV10": {"on_each_member's_sign": {"agree": 4, "disagree": 1}, "on_each_pair's_order": {"agree": 8, "disagree": 0, "too_close_to_tell": 2}, "mean_difference": 0.478, "mean_absolute_difference_as_percent_of_the_mean_size": 46.6, "mean_absolute_difference_in_changes_between_members_as_percent_of_their_mean_size": 11.6}}}]}